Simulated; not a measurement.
{"formula": "Y2SbTe", "space_group": "R3m", "property": "Mössbauer parameters", "of": {"nucleus": "121Sb"}, "method": {"name": "r²SCAN+rVV10", "program": "dft", "known_error": "In our tests its isomer shifts missed 16 measured ones by 0.5 mm/s on average, and its quadrupole couplings missed 83 measured ones of various elements, three of them Sb's, by 10% in the median."}, "notes": ["The parameters are for atoms at rest. Velocities are for the γ ray of 37.13 keV. The coupling is eQVzz, for the ground level's tabulated quadrupole moment Q of −543 mb (Stone, IAEA, INDC(NDS)-0833, 2021).", "The isomer shift is against InSb, from the density at the nucleus by a straight line that is fitted to the measured shifts of 16 sites. In our tests that line put InSb itself at +0.47 mm/s, and not at zero. How well it ranks similar crystals hasn't been tested.", "Spin–orbit coupling is left out, which can move the gradients at and beside Sb and Te. In our tests it moved some heavy elements' by next to nothing, and Bi's in Bi₂Se₃ by over half."], "structure": {"cell": {"a": 4.271, "c": 22.541}, "sites": [["Y", "3a", 0, 0, 0], ["Y", "3a", 0, 0, 0.1787], ["Sb", "3a", 0, 0, 0.5877], ["Te", "3a", 0, 0, 0.7573]], "relaxed_in": "r²SCAN+rVV10", "starting_structure": "a calculated one from the Alexandria database"}, "values": {"sites": {"Sb": {"isomer_shift_mm_per_s": 1.58, "quadrupole_coupling_mm_per_s": -1.13, "Vzz_1e21_V_per_m2": 2.57, "asymmetry": 0, "Vzz_axis": "along c"}}}, "ground_state": {"method": "r²SCAN+rVV10", "program": "dft", "energy_above_hull_meV_per_atom": 64, "magnetic_order": "none"}, "notes_on_the_results": {"notes": ["By Löwdin's projections, Sb's valence shell holds 1.50 s and 3.97 p electrons, of which the p orbital along the axis of Vzz holds 1.31 electrons, and the two across it 1.33 each on average. These counts move charge from anions to cations, so they compare only between sites with like neighbours, and to about 0.03 electron. In our tests an imbalance of under 0.2 electron followed the gradient poorly. In a few test crystals an s electron was worth about −19 mm/s of shift, and a p electron +1.", "The remaining notes are on the crystal's structure and ground state.", "The crystal lies 64 meV per atom above another structure of this formula, one built by analogy with a form of Tm₂SbTe, in space group R-3m."]}, "run_times": {"this_property": ["r²SCAN+rVV10 single point with electric field gradients, 2 runs (4 atoms): 7 s (4,000 k-points) and 28 s (8,788 k-points) on 16 vCPUs.", "r²SCAN+rVV10 single point (4 atoms, 2,048 k-points): 57 s on 4 vCPUs (Intel Xeon).", "Together these used 13 vCPU-minutes."]}}